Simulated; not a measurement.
{"formula": "Rb3SmY2S6", "space_group": "C2/m", "property": "relaxed structure and formation energy", "method": {"name": "r²SCAN+rVV10", "program": "our DFT code"}, "notes": ["A learned potential took the relaxation's first steps, and DFT finished it. No distortion of lower symmetry was looked for, except any that an order of spins or orbitals brings, so the crystal may be unstable against one.", "The hull is built from a list of measured and predicted phases of these elements, in the same method. Most of those were relaxed by a learned potential and then loosely by DFT, which in a few left the potential's cell as it was.", "A label such as Rb1 counts that element's sites, in the structure's order.", "Our list of phases has no other structure of this formula, so none was compared.", "Sm is calculated as trivalent, with its 4f electrons held in the core, so their moment and levels are left out. Its PAW file is pslibrary's, regenerated with an added f projector that was set by agreement with VASP.", "Holding 4f in the core leaves false steps in formation energy from one lanthanide to the next. The energy above the hull mostly cancels these steps. A frozen 4f shell overstates the lanthanides' contraction. In our r²SCAN tests against measured cells, insulators' volumes were typically 2% too large with Pr or Nd and 1 to 2% too small with Dy to Tm, against 0.5% too large with Y, La or Lu. Sm's empty 4f level may really lie below the conduction band, and narrow the gap.", "The gap in r²SCAN+rVV10 is usually too narrow, unless a real 4f level lies inside it."], "values": {"formation_energy_eV_per_atom": -2.172, "energy_above_hull_meV_per_atom": 1, "band_gap_eV": 2.61, "gap_is_direct": false, "least_direct_gap_eV": 2.95, "density_g_per_cm3": 3.93, "volume_Å3_per_atom": 27.37, "magnetic_order_without_4f_moments": "none", "dimensions_of_bonding": 3, "is_polar": false, "nearest_neighbours_Å": {"Y–S": 2.77, "Sm–S": 2.81, "Rb–S": 3.28}, "neighbours": {"Rb1": "6 S (2 at 3.28 and 4 at 3.32 Å) [RbS₆ octahedron, angles 76 to 104°]", "Rb2": "6 S (2 at 3.29, 2 at 3.31 and 2 at 3.32 Å) [RbS₆ octahedron, angles 76 to 105°]", "Sm": "6 S at 2.81 Å [SmS₆ octahedron, angles 85 to 95°]", "Y": "6 S at 2.77 Å [YS₆ octahedron, angles 85 to 94°]", "S1": "2 Y at 2.77 Å, 1 Sm at 2.81 Å and 3 Rb (1 at 3.28 and 2 at 3.31 Å)", "S2": "2 Y at 2.77 Å, 1 Sm at 2.81 Å and 3 Rb (1 at 3.29 and 2 at 3.32 Å)"}, "lowest_mixture_of_other_formulas": [{"formula": "RbYS2", "space_group": "R-3m", "share_of_atoms": 0.667, "formation_energy_eV_per_atom": -2.182, "structure_is_from": "the Materials Project"}, {"formula": "RbSmS2", "space_group": "R-3m", "share_of_atoms": 0.333, "formation_energy_eV_per_atom": -2.156, "structure_is_from": "the Materials Project"}], "energy_above_that_mixture_meV_per_atom": 1}, "structure": {"cell": {"a": 7.058, "b": 12.225, "c": 7.969, "beta": 107.18}, "sites": [["Rb", "2a", 0, 0, 0], ["Rb", "4g", 0, 0.3342, 0], ["Sm", "2d", 0, 0.5, 0.5], ["Y", "4h", 0, 0.1667, 0.5], ["S", "4i", 0.2268, 0, 0.6951], ["S", "8j", 0.2342, 0.3309, 0.6953]], "relaxed_in": "r²SCAN+rVV10", "before_relaxation": {"source": "a calculated one from the Alexandria database", "space_group": "C2/m", "cell": {"a": 7.125, "b": 12.34, "c": 8.056, "beta": 107.15}, "sites": [["Rb", "2a", 0, 0, 0], ["Rb", "4g", 0, 0.3339, 0], ["Sm", "2d", 0, 0.5, 0.5], ["Y", "4h", 0, 0.1667, 0.5], ["S", "4i", 0.2263, 0, 0.6933], ["S", "8j", 0.2336, 0.3309, 0.6934]]}}, "notes_on_the_results": {"notes": ["Through its 6 S, Sm shares edges with 6 Y. Through its 6 S, Y shares edges with 3 Sm and 3 Y. That count leaves out Rb.", "The formation energy is relative to bcc Rb, rhombohedral Sm, hcp Y (ferromagnetic in r²SCAN+rVV10, unlike the real metal; the moments lower that metal by about 40 meV per Y atom) and orthorhombic S₈.", "No moments survive from a start with parallel spins.", "The band gap is indirect, from Γ to the zone-boundary point k = (0.5, 0.5, −0.5). The least direct gap lies at a point near k = (0.49, 0.35, −0.47). Here k is in the reciprocal axes of the conventional cell."], "on_the_method": {"known_error": "On compounds with a large volume per atom in our tests, it missed measured formation enthalpies by 0.06 eV per atom and volumes by 1.7% on average. Its competing phases and elements may have used any of our builds. Put on one zero, their energies agreed within 0.13 meV per atom in nine of ten, but about one magnetic run in fifty ended in another state."}}, "run_times": {"relaxation_and_ground_state": ["The learned potential PET-OMat, first guess at the structure, which DFT may not use (12 atoms): 10 s on 4 vCPUs (AMD EPYC).", "Our DFT code, r²SCAN+rVV10 single point (12 atoms, 30 k-points, spin-polarised): 27 s on 4 vCPUs (Intel Xeon).", "Our DFT code, r²SCAN+rVV10 single point (12 atoms, 108 k-points): 5 s on 16 vCPUs (AMD EPYC).", "Our DFT code, r²SCAN+rVV10 relaxation (12 atoms, 30 k-points, 4 steps): 12 s on 16 vCPUs (Intel Xeon).", "Our DFT code, r²SCAN+rVV10 single point with band energies (12 atoms, 30 k-points, bands at 77 k-points): 18 s on 16 vCPUs (Intel Xeon).", "Our DFT code, r²SCAN+rVV10 single point with band energies, 2 runs (12 atoms, 30 k-points): 12 s (bands at 17 k-points) and 14 s (bands at 18 k-points) on 4 vCPUs (Intel Xeon).", "Together these used 14 vCPU-minutes."]}}